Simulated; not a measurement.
{"formula": "Ba3(BO3)As", "space_group": "P6_3/mmc", "property": "surface energy and band edges", "of": {"face": "(0 0 0 1)", "termination": "half a plane of As, with Ba at 1.42 Å beneath it as cut"}, "method": {"name": "r²SCAN on a slab, with HSE06 for the band edges that are marked so", "program": "dft", "known_error": "In our tests on ten faces, ionisation energies were on average 0.4 eV off in HSE06 and 0.8 in r²SCAN, and up to 1.1 and 1.7 too low (MgO), and seven faces' affinities 0.3 and 0.4 eV off on average, and up to 0.9 and 1.2; the surface energy is untested."}, "notes": ["The band edges are the crystal's own, and leave out the face's states in the gap.", "The cut leaves half of one plane on each side, and a face that ends in a whole plane can have very different values.", "The cut breaks 15.1 Ba–As (3.48 to 3.50 Å) bonds per nm², for the two new faces together.", "The slab is bare and stoichiometric. A learned potential (PET-OMat) chose its cut and starting positions, from which r²SCAN relaxed it, with its middle held. A reconstruction may have been missed.", "The remaining notes are on the crystal's structure and ground state.", "The gap in r²SCAN is typically 20 to 30% too narrow, by our tests."], "caution": "Some of these results are doubtful; see the notes after them.", "values": {"surface_energy_J_per_m2": 0.9, "ionisation_energy_eV": 4.56, "electron_affinity_eV": 2.74, "ionisation_energy_hse06_eV": 4.84, "electron_affinity_hse06_eV": 2.55, "gap_at_face_eV": 0.23, "filled_surface_states_above_valence_top_eV": 0.97, "empty_surface_states_below_conduction_bottom_eV": 0.63, "tensile_surface_stress_averaged_over_directions_N_per_m": -0.2, "outer_atoms_move_out_from_slab_middle_A": {"As": -0.34}}, "structure": {"cell": {"a": 5.534, "c": 13.914}, "sites": [["Ba", "2b", 0, 0, 0.25], ["Ba", "4f", "1/3", "2/3", 0.6021], ["B", "2c", "1/3", "2/3", 0.25], ["As", "2a", 0, 0, 0], ["O", "6h", 0.4782, 0.9564, 0.25]], "relaxed_in": "r²SCAN", "starting_structure": "a measured one from the Crystallography Open Database", "slab": {"atoms": 64, "thickness_A": 27.8, "surface_cell": {"a": 5.53, "b": 9.59, "gamma": 90.0}}}, "ground_state": {"method": "r²SCAN", "program": "dft", "energy_above_hull_meV_per_atom": 0, "magnetic_order": "none"}, "notes_on_the_results": {"notes": ["Another cut of this face, which the learned potential puts about as low or lower, wasn't calculated to the end or failed a check."]}, "run_times": {"this_property": ["The learned potential PET-OMat, first guess at the structure, which DFT may not use (16 atoms): 8 s on 4 vCPUs (AMD EPYC).", "The learned potential PET-OMat, screening and relaxations of candidate slabs, 4 runs (at most 128 atoms): from 71 s (1 face) to 13 min (13 faces) on 16 vCPUs (AMD EPYC), summing to 21 min.", "r²SCAN relaxation in a fixed cell, 6 runs (cell with vacuum): from 31 s (32 atoms, 6 k-points, 7 steps) to 8.0 min (192 atoms, 4 k-points, 8 steps) on 16 vCPUs, summing to 16 min.", "r²SCAN single point, 18 runs: from 10 s (16 atoms, 500 k-points) to 8.0 min (96 atoms, 30 k-points, cell with vacuum) on 16 vCPUs (AMD EPYC), summing to 31 min.", "r²SCAN single point, 6 runs: from 11 s (16 atoms, 32 k-points) to 80 s (32 atoms, 16 k-points, cell with vacuum) on 4 vCPUs (AMD EPYC), summing to 3.4 min.", "r²SCAN single point with band energies, 3 runs (cell with vacuum): from 71 s (64 atoms, 18 k-points, bands at 18 k-points) to 8.5 min (192 atoms, 6 k-points, bands at 10 k-points) on 16 vCPUs (AMD EPYC), summing to 14 min.", "r²SCAN single point with band energies (16 atoms, 32 k-points, bands at 1 k-point): 10 s on 4 vCPUs (AMD EPYC).", "HSE06 single point with band energies (16 atoms, 32 k-points, bands at 1 k-point): 30 s on 16 vCPUs (AMD EPYC).", "HSE06 single point (80 atoms, 2 k-points, cell with vacuum): 1.7 h on 32 vCPUs (Intel Xeon).", "HSE06 single point (32 atoms, 6 k-points, cell with vacuum): 9.5 min on 16 vCPUs (AMD EPYC).", "HSE06 single point, out of memory (128 atoms, 2 k-points, cell with vacuum): 22 s on 16 vCPUs (AMD EPYC).", "Together these used 80 vCPU-hours.", "These runs were for 6 cuts of its faces together."]}}